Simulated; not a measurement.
{"formula": "Cs2UO4", "space_group": "I4/mmm", "property": "barrier to an ion's migration", "of": {"ion": "Cs", "charge": 1, "mechanism": "interstitial", "path": "the easiest"}, "method": {"name": "r²SCAN in a supercell, on paths from nudged elastic bands in the learned potential PET-OMat", "program": "The DFT code, with UPET 0.3.1 and ASE 3.30 for the paths", "known_error": "For insulators' own interstitials we have compared only four barriers with measurements, and plain r²SCAN was 0.2 to 0.4 eV too low for F in three fluorites, and 0.06 for Ag in AgBr."}, "notes": ["The barrier is the least energy, above the lowest form of one isolated interstitial, at which the hops that were found join into an endless path. The energy to make the interstitial, its binding to other defects, and zero-point motion are left out.", "The supercell has 63 atoms and repeats every 12.0 Å, with the crystal's lattice held. The interstitial is made by adding Cs⁺, against a uniform background charge, so no polaron goes with it.", "Each energy has its own size correction, for the strain between the defect and its periodic copies, which the potential finds in a cell of 252 atoms.", "The search follows a limited number of forms and hops, and can miss a lower path.", "Fixed settings of the search for hops, unless a run says otherwise: BFGS relaxes the defect's forms to 0.015 eV/Å or for 150 steps, whichever comes first. Each hop is first relaxed halfway along, in up to 5 of the roomiest ways past the atoms in between. Only hops that may bear on a barrier, and a few more, get a band, by one of those ways. Another way gets one only if its middle lies below that band's top, so a lower way can be missed. A band starts with 5 to 9 images between its ends, and has springs of 1 eV/Å² and the improved tangent. FIRE moves it to 0.3 eV/Å or for 25 steps, and then, with its top image climbing and looser limits for the others, to 0.04 eV/Å or for 80 steps. A band that passes a resting place is split there. A top image that hasn't settled is then moved on its own, by BFGS. A hop is given up if its ends relax to other places, if over 0.12 eV/Å is left on its top image, or if an atom jumps over 2.2 Å between images. In a larger cell BFGS relaxes each form and saddle to 0.01 eV/Å or for 110 steps, with a saddle kept from moving along its unstable mode, or along its band if none is found. It counts as lost there if its fastest atom's distance to one of its 4 nearest neighbours changes by over 0.3 Å. Any band still running 120 minutes into the search is stopped, and so is any relaxation at 180 minutes.", "Fixed settings of the denser bands in PET-OMat: up to 12 hops that still have no saddle, and may decide the easiest path or the barrier that was asked for, get such bands from two starts, and keep the lower. Those have 7 to 35 images between their ends, whatever number the run has set, and springs of 5 eV/Å². FIRE moves them whole for up to 250 steps, and only then do their top images climb, by BFGS. They are given up 220 minutes into the search, and in this potential the search's other two limits on time are 180 minutes longer than usual.", "Fixed settings of DFT's correction of a hop: it takes up to 10 quasi-Newton steps, which start from the potential's force constants and move no atom over 0.2 Å. They end once the next is predicted to change the energy by under 0.02 eV, or 0.06 after the last that is allowed, and that change is added. A saddle whose first forces reach 0.15 eV/Å (rms) is also tested by a step off it, if any step is left.", "The values leave out spin–orbit coupling.", "The remaining notes are on the crystal's structure and ground state.", "Where empty 5f levels set the gap, that in r²SCAN can be far narrower than a hybrid functional's, and we haven't tested it against measurement.", "With spin–orbit coupling a gap in r²SCAN is usually too narrow, so it needn't be nearer the real one than the gap without."], "caution": "Some of these results are doubtful; see the notes after them.", "values": {"barrier_eV": 0.12, "path_crosses_the_crystal": "in the ab plane", "hops_calculated_in_DFT": [{"between": "two like interstitial sites", "atoms_move_by_Å": [2.73, 2.73], "saddle_above_the_lowest_form_eV": 0.12}], "neighbours_of_the_ion_that_moves_farthest": {"at_the_limiting_saddle": "4 O at 2.72 to 2.91 Å, 1 more O at 3.73 Å and 2 U at 3.77 Å", "nearest_other_atom_there": "Cs at 3.15 Å", "nearest_O_there_had_they_not_moved": "2.56 to 3.11 Å"}, "size_correction_in_the_barrier_eV": 0.06, "by_the_learned_potential_alone": {"barrier_eV": 0.14, "energies_along_the_limiting_hop_without_size_correction_eV": [0.0, 0.06, 0.07, 0.08, 0.06, 0.05, 0.0], "limiting_hop_bows_by_Å": 0.2}}, "structure": {"cell": {"a": 4.404, "c": 14.974}, "sites": [["Cs", "4e", 0, 0, 0.3445], ["U", "2a", 0, 0, 0], ["O", "4c", 0, 0.5, 0], ["O", "4e", 0, 0, 0.1284]], "relaxed_in": "r²SCAN", "starting_structure": "a calculated one from the Materials Project"}, "ground_state": {"method": "r²SCAN", "program": "dft", "energy_above_hull_meV_per_atom": 0, "magnetic_order": "none"}, "notes_on_the_results": {"notes": ["The potential's own figures, the hops' lengths, the neighbours at the saddle and the size corrections come from structures that the learned potential PET-OMat relaxed and DFT didn't. The potential was trained on PBE, and has no notion of charge.", "As the potential relaxes it, without DFT, the interstitial is at (0.00, 0.50, 0.26), with 5 O at 2.80 to 3.15 Å, 1 more O at 3.70 Å, 4 U at 4.05 to 4.39 Å and 4 Cs at 3.14 to 3.19 Å.", "For the interstitial and the saddle, DFT's energy is that of a structure which the potential relaxed and DFT didn't, since DFT's forces on it were already small.", "On the potential's interstitial and saddle, r²SCAN found forces of 0.09 eV/Å (rms), for which the change from relaxing, under 0.02 eV, was only estimated.", "Of 6 candidate hops, the potential has a finished band for 5. The search dropped 1 of the 6 beforehand, for lying over about 5 eV halfway or for sliding to another resting place. With no correction for the cell's size, it has the limiting hop's top at 0.08 eV. The lowest hops that this calculation left to the potential are one in which 2 atoms move together, by 2.73 and 2.52 Å, with its top at 1.28 eV; one of 3.14 Å, at 1.29 eV; one in which 2 atoms move together, by 5.18 and 2.52 Å, at 1.36 eV by a path that bows 3.0 Å.", "Joining hops into one network in all three directions takes 2.67 eV, by a calculation that rests partly on structures which only the potential relaxed. The search tries no hop longer than 6.3 Å, and the 2.67 eV hop is nearly that long, so it may have missed a lower path.", "To the potential this lattice is squeezed, with a mean pressure of 1.1 GPa, which can shift its own values.", "In the supercell the potential has 0.08 eV for the saddle that limits its own easiest path, and on the same structures, with no atom moved, a second potential, MACE-MPA-0, has 0.11 eV."]}, "run_times": {"this_property": ["The learned potential PET-OMat, relaxations and nudged elastic bands for an interstitial's hops, then single points of the smaller cell in MACE-MPA-0 (64 atoms, at least 5 paths, minima and saddles relaxed again with 253 atoms): 32 min on 16 vCPUs (AMD EPYC).", "The learned potential PET-OMat, finite-difference Hessian to precondition DFT's steps, 2 runs (64 atoms): 42 to 52 s each on 4 vCPUs (AMD EPYC).", "r²SCAN single point, 2 runs (64 atoms, 1 k-point, charged cell): 38 to 39 s each on 4 vCPUs (AMD EPYC).", "Together these used 8.6 vCPU-hours."]}}